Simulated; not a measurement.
{"formula": "NiBi3", "space_group": "Pnma", "property": "orbital make-up of the electronic states", "method": {"name": "r²SCAN+rVV10, with Löwdin's projections of the states", "program": "our DFT code", "known_error": "In our tests on 61 crystals, our DFT code and VASP agreed within 0.05 eV on a centre and 1 point on a share nine times in ten, but another choice of orbitals often changes a share by 10 to 60% of itself, and typically moves a centre by 0.1 eV, or by 0.3 for an early metal's d and 0.7 for a metal's p."}, "notes": ["Our DFT code projects the states on free atoms' orbitals, made orthogonal by Löwdin's method, and our own script averages over energy, so counts and shares are approximate.", "A shell's centre is the mean energy of the middle 80% of its filled states, over all its element's atoms, and its marks are the means around their 10% and 90% points. Its count includes its share of the bonds, so a formally empty shell has one too.", "Energies are from the Fermi level, and states are counted down to −12 eV, or −17 for Bi 6s and Bi 6p. A shell may have gaps between its marks, so its centre is a mean and needn't be a level. Weight in a distant band can pull a mark far out, and the centre too.", "Densities of states are of both spins, and are converged to about 5%, except beside narrow peaks and in dips. Those at the Fermi level are averaged over about 0.1 eV, so beside a steep edge they take in its tail.", "The rest of the states lies in shells that aren't named, such as most elements' outer s, or in no orbital, as between the atoms. Most metals' empty p shells aren't projected on, so their neighbours' counts and shares take in part of that weight.", "These states are calculated without spin–orbit coupling, which would split Bi 6p."], "structure": {"cell": {"a": 8.84, "b": 4.139, "c": 11.42}, "sites": [["Ni", "4c", 0.0901, 0.25, 0.0176], ["Bi", "4c", 0.3061, 0.25, 0.3873], ["Bi", "4c", 0.3828, 0.25, 0.083], ["Bi", "4c", 0.4044, 0.25, 0.6736]], "relaxed_in": "r²SCAN+rVV10", "starting_structure": "a calculated one from the Materials Project"}, "values": {"filled_shells": {"Ni 3d": {"electrons_per_atom": 8.9, "centre_eV": -2.24, "lower_mark_eV": -3.6, "upper_mark_eV": -1.1}, "Bi 6s": {"electrons_per_atom": 1.9, "centre_eV": -11.12, "lower_mark_eV": -13.0, "upper_mark_eV": -6.1}, "Bi 6p": {"electrons_per_atom": 3.1, "centre_eV": -3.22, "lower_mark_eV": -7.1, "upper_mark_eV": -0.8}}, "states_at_the_fermi_level_per_eV_per_atom": 0.46, "mean_states_per_eV_per_atom_in_ranges_from_the_fermi_level": {"−1.5 to 0 eV": 0.58, "−0.3 to 0 eV": 0.45, "0 to 0.3 eV": 0.46, "0 to 1.5 eV": 0.54}, "shares_at_the_fermi_level_percent": {"Bi 6p": 66, "Ni 3d": 26, "Bi 6s": 5, "the rest": 3}, "states_at_the_fermi_level_per_eV_per_atom_of_its_element": {"Ni 3d": 0.47, "Bi 6s": 0.029, "Bi 6p": 0.4}}, "ground_state": {"method": "r²SCAN+rVV10", "program": "our DFT code", "energy_above_hull_meV_per_atom": 13, "magnetic_order": "none"}, "notes_on_the_results": {"notes": ["Within 1.5 eV of the Fermi level the density of states, per eV and atom and averaged over about 0.1 eV, is highest (1.11) at the lower end of that range. Within 1.5 eV of the Fermi level it is lowest (0.44) at +0.20 eV."]}, "run_times": {"this_property": ["Our DFT code, r²SCAN+rVV10 single point with density of states (16 atoms, 108 k-points, 768-point k-mesh for the density of states): 77 s on 16 vCPUs (AMD EPYC)."]}}